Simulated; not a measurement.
{"formula": "RhS2", "space_group": "Pnma", "property": "refractive index and optical absorption", "method": {"name": "r²SCAN by independent particles, moved to HSE06's gap, without excitons, local fields, phonons or spin–orbit coupling", "program": "dft", "known_error": "In our tests on 54 crystals with direct gaps over 1.2 eV, it missed the refractive index measured below the gap by 3% on average, while Abbe numbers were about a quarter too high, and absorption near the edge was often only half the measured."}, "notes": ["The onsets share the error of HSE06's gap. In our tests on 13 compounds of Ru, Rh or Os without moments, to which it gave under 2.3 eV, HSE06's gap was always wider than the measured one, by 0.35 eV on average.", "Coordinates of k are in the reciprocal axes of the conventional cell."], "caution": "The crystal's structure or ground state is in some doubt; see the notes after the results.", "structure": {"cell": {"a": 19.954, "b": 3.541, "c": 5.671}, "sites": [["Rh", "4c", 0.0761, 0.25, 0.0773], ["Rh", "4c", 0.304, 0.25, 0.0504], ["S", "4c", 0.1227, 0.25, 0.4541], ["S", "4c", 0.2668, 0.25, 0.6665], ["S", "4c", 0.3559, 0.25, 0.4377], ["S", "4c", 0.4927, 0.25, 0.7232]], "relaxed_in": "r²SCAN", "starting_structure": "a guess, made by putting other elements into another crystal's structure, and relaxing or resizing it with learned potentials"}, "values": {"refractive_index_at_long_wavelengths": 3.9, "electronic_permittivity": 15.2, "refractive_index_at_589_nm": 4.57, "refractive_index_at_589_nm_by_polarisation": {"along a": 4.79, "along b": 4.67, "along c": 4.27}, "birefringence_at_long_wavelengths": 0.404, "birefringence_at_589_nm": 0.521, "abbe_number": null, "onset_of_direct_absorption_at_1_per_μm_eV": 1.44, "onset_above_band_gap_eV": 0.45, "onset_of_direct_absorption_at_10_per_μm_eV": 1.75, "direct_absorption_at_589_nm_per_μm": 27, "efficiency_of_an_ideal_solar_cell_0.5_μm_thick_by_direct_absorption_percent": 20.0}, "ground_state": {"method": "r²SCAN", "program": "dft", "energy_above_hull_meV_per_atom": 0, "magnetic_order": "none"}, "notes_on_the_results": {"notes": ["Every transition is moved up by 0.62 eV, which makes the least direct gap 1.36 eV, as in HSE06. The band gap in HSE06 is 0.99 eV, and without phonons nothing is absorbed between the two.", "The transition across r²SCAN's least direct gap, at a point near k = (0.31, 0.2, 0), is weak: its Kane energy 2|p|²/m is 0.04 eV, as a mean over polarisations (0.06 along a, 0.05 along b and 0.00 along c). The first transition at that point whose mean Kane energy is 1 eV or more lies 1.04 eV higher.", "The polarisations' onsets lie close together: their spread, from where one reaches 1 per μm to where all do, is 0.07 eV.", "Up to 8 eV, the mean ε₂, smoothed by 0.1 eV, has a peak of 19 at 3.1 eV.", "Light of 589 nm lies above the direct gap, so the index there is the real part of a complex one, which we haven't tested and which can change fast with the wavelength. The mean index doesn't rise from 656 nm to 486, where it is 5.03 and 4.53, so it has no Abbe number.", "Sunlight (AM1.5G) offers 48.8 mA/cm² above the band gap of 0.99 eV, of which a film 500 nm thick on a mirror, with no reflection at its front, absorbs 31.5 by direct transitions. With only the radiative loss of a perfect absorber with that gap, a film's efficiency would be 20.0%. With so indirect a gap a real film also absorbs with a phonon's help, as silicon does, and could be far more efficient.", "The remaining notes are on the crystal's structure and ground state.", "In r²SCAN, a gap as narrow as this crystal's is often half the real one, or less."]}, "run_times": {"this_property": ["HSE06 single point with band energies (24 atoms, 42 k-points, bands at 12 k-points): 88 s on 32 vCPUs (Intel Xeon).", "HSE06 single point (24 atoms, 42 k-points): 35 s on 32 vCPUs (Intel Xeon).", "r²SCAN single point with independent-particle optics (24 atoms, 80 k-points, 40-point k-mesh for the optics, 237 bands, k·p interpolation between the k-points): 3.0 min on 4 vCPUs (Intel Xeon).", "r²SCAN single point with independent-particle optics (24 atoms, 80 k-points, 1 k-point for the optics, 73 empty bands): 1.7 min on 4 vCPUs (Intel Xeon).", "Together these used 84 vCPU-minutes."]}}